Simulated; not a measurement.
{"formula": "CsTlAgCl4", "space_group": "Cmcm", "property": "orbital make-up of the electronic states", "method": {"name": "r²SCAN+rVV10, with Löwdin's projections of the states", "program": "our DFT code", "known_error": "In our tests on 61 crystals, our DFT code and VASP agreed within 0.05 eV on a centre and 1 point on a share nine times in ten, but another choice of orbitals often changes a share by 10 to 60% of itself, and typically moves a centre by 0.1 eV, or by 0.3 for an early metal's d and 0.7 for a metal's p."}, "notes": ["Our DFT code projects the states on free atoms' orbitals, made orthogonal by Löwdin's method, and our own script averages over energy, so counts and shares are approximate.", "A shell's centre is the mean energy of the middle 80% of its filled states, over all its element's atoms, and its marks are the means around their 10% and 90% points. Its count includes its share of the bonds, so a formally empty shell has one too.", "Energies are from the Fermi level, and states are counted down to −12 eV, or −17 for Cs 5p, Tl 6s, Tl 6p and Cl 3p. A shell may have gaps between its marks, so its centre is a mean and needn't be a level. Weight in a distant band can pull a mark far out, and the centre too.", "Densities of states are of both spins, and are converged to about 5%, except beside narrow peaks and in dips. Those at the Fermi level are averaged over about 0.1 eV, so beside a steep edge they take in its tail.", "The empty d shell of Cs isn't projected on, though those of Ca, Sr and Ba are. So the other atoms' figures take in part of that weight, and can read up to about a fifth higher than they would beside one of those three.", "The rest of the states lies in shells that aren't named, such as most elements' outer s, or in no orbital, as between the atoms. Most metals' empty p shells aren't projected on, so their neighbours' counts and shares take in part of that weight.", "These states are calculated without spin–orbit coupling, which would split Cs 5p and Tl 6p."], "structure": {"cell": {"a": 7.094, "b": 16.418, "c": 7.104}, "sites": [["Cs", "4c", 0, 0.1037, 0.25], ["Tl", "4c", 0, 0.3892, 0.25], ["Ag", "4c", 0, 0.746, 0.25], ["Cl", "4c", 0, 0.5856, 0.25], ["Cl", "4c", 0, 0.9036, 0.25], ["Cl", "8d", 0.25, 0.25, 0]], "relaxed_in": "r²SCAN+rVV10", "starting_structure": "a calculated one from the Alexandria database"}, "values": {"filled_shells": {"Cs 5p": {"electrons_per_atom": 6.0, "centre_eV": -6.78, "lower_mark_eV": -6.9, "upper_mark_eV": -6.1}, "Tl 6s": {"electrons_per_atom": 2.0, "centre_eV": -3.71, "lower_mark_eV": -5.0, "upper_mark_eV": -1.1}, "Tl 6p": {"electrons_per_atom": 0.7, "centre_eV": null, "lower_mark_eV": null, "upper_mark_eV": -1.6}, "Ag 4d": {"electrons_per_atom": 9.5, "centre_eV": -3.53, "lower_mark_eV": -5.0, "upper_mark_eV": -1.4}, "Cl 3p": {"electrons_per_atom": 5.5, "centre_eV": -2.21, "lower_mark_eV": -4.6, "upper_mark_eV": -1.1}}, "states_at_the_fermi_level_per_eV_per_atom": 0.38, "mean_states_per_eV_per_atom_in_ranges_from_the_fermi_level": {"−1.5 to 0 eV": 0.73, "−0.3 to 0 eV": 0.41, "0 to 0.3 eV": 0.34, "0 to 1.5 eV": 0.096}, "shares_at_the_fermi_level_percent": {"Cl 3p": 63, "Ag 4d": 31, "Tl 6s": 2, "Tl 6p": 1, "the rest": 3}, "states_at_the_fermi_level_per_eV_per_atom_of_its_element": {"Tl 6s": 0.042, "Tl 6p": 0.028, "Ag 4d": 0.84, "Cl 3p": 0.42}}, "ground_state": {"method": "r²SCAN+rVV10", "program": "our DFT code", "energy_above_hull_meV_per_atom": 84, "magnetic_order": "none"}, "notes_on_the_results": {"notes": ["Part of Tl 6p lies far down, among the s bands, which pull its lower mark down to −14.7 eV, and can pull its centre too, which comes out at −4.72 eV, so neither is given as a value.", "Within 1.5 eV of the Fermi level the density of states, per eV and atom and averaged over about 0.1 eV, is highest (2.67) at −1.45 eV. It stays above half of that from −2.12 to −1.23 eV, which reaches beyond those 1.5 eV. Within 1.5 eV of the Fermi level it is lowest (0.000) at the upper end of that range."]}, "run_times": {"this_property": ["Our DFT code, r²SCAN+rVV10 single point with density of states (14 atoms, 180 k-points, 10×10×10 k-mesh for the density of states): 83 s on 16 vCPUs (Intel Xeon)."]}}